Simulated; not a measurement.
{"formula": "CuMnInTe3", "space_group": "Cm", "property": "surface energy and band edges", "of": {"face": "(2 0 1)", "terminations": ["half a plane of In, with Te at 2.47 Å beneath it as cut", "half a plane of In, with CuMn at 0.12 Å beneath it as cut"]}, "method": {"name": "r²SCAN+rVV10 on a slab", "program": "dft"}, "notes": ["The cut leaves half of one plane on each side, and a face that ends in a whole plane can have very different values.", "The cut breaks 4.0 In–Te (2.77 to 2.83 Å), 2.0 Cu–Te (2.59 Å) and 2.0 Mn–Te (2.74 Å) bonds per nm², for the two new faces together.", "The slab's two sides differ, so its energy and stress are their means, and any pair of numbers is in the order of the terminations.", "The slab is bare and stoichiometric. A learned potential (PET-OMat) chose its cut.", "The values leave out spin–orbit coupling.", "The remaining notes are on the crystal's structure and ground state.", "Without a U, the gap in r²SCAN+rVV10 of a compound with moments on an open d shell can be several times too narrow.", "r²SCAN+rVV10 can choose the wrong magnetic order, or give one to a crystal that really has none."], "caution": "Some of these results are doubtful; see the notes after them.", "structure": {"cell": {"a": 14.604, "b": 4.397, "c": 6.221, "beta": 115.18}, "sites": [["Cu", "2a", 0, 0, 0], ["Mn", "2a", 0.3388, 0, 0.3271], ["In", "2a", 0.6647, 0, 0.6404], ["Te", "2a", 0.161, 0, 0.924], ["Te", "2a", 0.4959, 0, 0.2074], ["Te", "2a", 0.8464, 0, 0.5891]], "relaxed_in": "r²SCAN+rVV10", "starting_structure": "a calculated one from the Materials Project", "slab": {"atoms": 60, "thickness_A": 18.0, "surface_cell": {"a": 8.79, "b": 11.64, "gamma": 79.2}}}, "values": {"mean_surface_energy_J_per_m2": null, "ionisation_energy_eV": null, "electron_affinity_eV": null}, "ground_state": {"method": "r²SCAN+rVV10", "program": "dft", "energy_above_hull_meV_per_atom": 24, "magnetic_order": "antiferromagnetic"}, "notes_on_the_results": {"notes": ["As cut, the slab has an electric field inside, from a polar cut or from charge that passes between its sides, and it wasn't relaxed. Another termination of this face needn't have one. Such a field tilts a slab's levels, and makes its energy depend on its thickness. So its figures are unreliable, and none is given as a value."], "on_the_method": {"known_error": "None applies, since it gives no value."}}, "run_times": {"this_property": ["The learned potential PET-OMat, first guess at the structure, which DFT may not use (12 atoms): 6 s on 4 vCPUs (AMD EPYC).", "The learned potential PET-OMat, screening and relaxations of candidate slabs, 5 runs (at most 96 atoms): from 27 s (1 face) to 5.8 min (15 faces) on 16 vCPUs, summing to 9.9 min.", "r²SCAN+rVV10 relaxation in a fixed cell, 2 runs (3 k-points, spin-polarised, cell with vacuum): 3.5 min (60 atoms, 7 steps) and 8.0 min (96 atoms, 6 steps) on 16 vCPUs (Intel Xeon).", "r²SCAN+rVV10 single point, 30 runs (spin-polarised): from 14 s (12 atoms, 44 k-points) to 39 min (60 atoms, 35 k-points, cell with vacuum) on 16 vCPUs, summing to 2.7 h.", "r²SCAN+rVV10 single point with band energies, 2 runs (spin-polarised): 9 s (12 atoms, 24 k-points, bands at 1 k-point) and 14 min (96 atoms, 4 k-points, bands at 11 k-points, cell with vacuum) on 16 vCPUs (Intel Xeon).", "HSE06 single point with band energies (12 atoms, 24 k-points, bands at 5 k-points, spin-polarised): 85 s on 16 vCPUs (Intel Xeon).", "HSE06 single point (60 atoms, 2 k-points, spin-polarised, cell with vacuum): 7.9 min on 16 vCPUs (Intel Xeon).", "Together these used 54 vCPU-hours.", "These runs were for 9 cuts of its faces together."]}}